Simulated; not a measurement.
{"property": "XPS core-level shifts at a defect", "host": "wurtzite AlN", "formula": "AlN", "space_group": "P6_3mc", "defect": "Ge on a site of Al next to Zn on a site of Al", "symbol": "Ge_Al–Zn_Al(0)", "charge": 0, "series": ["Core-level shifts of Ge in wurtzite AlN", "Core-level shifts of Zn in wurtzite AlN", "Core-level shifts of the host's atoms around a guest on a site of Al next to Zn on a site of Al in wurtzite AlN"], "method": "Every value is calculated by DFT, and not measured, in the plane-wave PAW program VASP 6.6.1. The cell has 160 sites, on a lattice from r²SCAN in our DFT code, with one mean-value k-point, a cutoff of 410 eV, a finer grid for the density than usual and the PAW files Al_GW, Ge_d_GW, N and Zn. The start is the lowest state of this charge in an earlier search of many sites, shapes and spins, in r²SCAN and HSE06. Its relaxation is in the meta-GGA r²SCAN, as a closed shell. That state's bonds, charges and core levels are used to choose at most three atoms, within 5.5 Å of the defect. On that structure, r²SCAN, the screened hybrid HSE06 and the GGA PBEsol give each one's binding energy as the difference of two total energies (ΔSCF), without and with a whole core hole. Its electron leaves the cell, the valence electrons relax, and the atoms and the other core electrons are held. The hole has no spin, and there is no spin–orbit coupling. Such an energy holds a constant of the PAW file, so only its shift is given, from a reference in the same supercell. Our own code aligns each cell with the perfect one by its far atoms' core levels, and takes out the potential of a charged defect's images, as Kumagai and Oba's point charges (Phys. Rev. B 89, 195205) in the crystal's calculated static permittivity. Bader charges are from critic2, with the smooth valence density summed in the whole density's basins, so they can differ from all-electron ones. The warm-ups start from neutral atoms' density, which in a charged cell draws a harmless warning from VASP's mixer (BRMIX).", "definitions": "A positive shift is to a higher binding energy. It's that between two peaks of one sample, with one Fermi level, in the limit of few defects. A defect that moves the Fermi level also moves all the peaks together, which isn't counted. A charged defect's own potential is counted, with no screening by free carriers or by a nearby defect of the other sign. The initial-state part is from the Kohn–Sham core level in the ground state, and the screening part is the rest, which is negative where the electrons screen the hole better than at the reference. The final state is the one that an SCF with a closed shell reached, and there are no satellites, widths or intensities. Few atoms lie beside a dilute defect, so a shift doesn't show that its peak could be seen. A small v is a vacancy.", "lab_check": "This method missed its lab check, whose mark was a mean miss of 25%. On 36 shifts of a host's atom with one or two known bonds changed, r²SCAN's mean miss was 0.63 eV, or 56% of the measured shifts' mean size (59% in HSE06 and 52% in PBEsol). Of the 34 that were measured at 0.3 eV or more, it gave 33 the right sign and 1 almost no shift, but it gave the smaller shift of Si–H in silicon the wrong sign. All are lines of O, C, Si, Ge or As, so no metal's line was checked, and none was measured at a lone defect in a bulk crystal. They are of the same bond at a surface, at an interface or in a film, where its strain, screening and charge differ. Our shift was too large in 13 of the 14 where our defect was charged (mostly O–H), and too small in 15 of the 22 where it was neutral. On 6 shifts between two forms of a guest, mostly in heavily doped or implanted samples, r²SCAN's mean miss was 2.55 eV (89%), with every sign right. Most of that miss is from two shifts in SiO₂ between forms of opposite charge, which it made about 2.5 times too large.", "known_error": "In our tests in r²SCAN, a cell about twice as large moved 35 shifts at 16 charged defects by a mean 0.02 eV (1.5% of their mean size) and at most 0.08, and 12 shifts at 6 neutral ones by a mean 0.04 eV (6%) and at most 0.15, at a deep defect in silicon. A cutoff of 600 eV with harder PAW files for the light elements moved 20 shifts by a mean 0.01 eV (0.7%). Like atoms' core levels in the perfect cells differ by up to 0.04 eV, and mostly by under 0.01, so a shift of under 0.1 eV means little. Searching 61 defects again, with three times the random moves, found a lower state at 7 of their 183 stable charges (4%).", "lines": [{"line": "Ge 2p", "atom": "Ge1", "which": "the defect's own Ge", "neighbours_in_r²SCAN": "4 N at 1.83 to 1.89 Å", "Bader_charge_in_r²SCAN_e": 2.03, "against": "the line of Ge_Al(+1) in the same crystal", "shift_eV": {"r²SCAN": -0.62, "HSE06": -0.63, "PBEsol": -0.61}, "agreement_between_methods": "The three methods agree on the sign. They span 0.02 eV, or 3% of their mean size.", "parts_in_r²SCAN_eV": {"initial_state": -0.62, "screening": 0.0}, "alignment_and_images_included_in_r²SCAN_eV": -0.45, "reference_sites_in_r²SCAN": [{"neighbours": "4 N at 1.87 to 1.88 Å", "Bader_charge_e": 2.03}]}, {"line": "Zn 2p", "atom": "Zn2", "which": "the defect's own Zn", "neighbours_in_r²SCAN": "4 N at 2.00 to 2.06 Å", "Bader_charge_in_r²SCAN_e": 1.08, "against": "the line of Zn_Al(-1) in the same crystal", "shift_eV": {"r²SCAN": 0.57, "HSE06": 0.57, "PBEsol": 0.55}, "agreement_between_methods": "The three methods agree on the sign. They span 0.02 eV, or 4% of their mean size.", "parts_in_r²SCAN_eV": {"initial_state": 0.58, "screening": -0.01}, "alignment_and_images_included_in_r²SCAN_eV": 0.41, "reference_sites_in_r²SCAN": [{"neighbours": "4 N at 2.02 to 2.03 Å", "Bader_charge_e": 1.08}]}, {"line": "N 1s", "atom": "N3", "which": "the N whose bonds the defect changes most, or one of several such, which is on or near a site of its own, 1.8 Å from the nearest part of the defect", "neighbours_in_r²SCAN": "1 Ge at 1.83 Å, 2 Al at 1.88 to 1.89 Å and 1 Zn at 2.06 Å", "Bader_charge_in_r²SCAN_e": -1.99, "against": "the line of N in the perfect crystal", "shift_eV": {"r²SCAN": 0.27, "HSE06": 0.27, "PBEsol": 0.29}, "agreement_between_methods": "The three methods agree on the sign. They span 0.02 eV, or 7% of their mean size.", "parts_in_r²SCAN_eV": {"initial_state": 0.54, "screening": -0.27}, "alignment_and_images_included_in_r²SCAN_eV": -0.04, "reference_sites_in_r²SCAN": [{"neighbours": "4 Al at 1.89 to 1.90 Å", "Bader_charge_e": -2.41}]}], "structure_in_r²SCAN": {"shape": "One Ge lies on a 4-fold site of Al, with 4 N at 1.83 to 1.89 Å. One Zn lies on a 4-fold site of Al, with 4 N at 2.00 to 2.06 Å. Those two atoms are 3.14 Å apart.", "largest_force_eV_per_Å": 0.01, "triplet_above_the_closed_shell_at_this_structure_and_k_point_eV": 5.24, "nearest_and_most_shifted_atoms": {"columns": "atom, x, y and z (Å from the defect's middle), Bader charge (e), and initial-state shift (eV; Al 2p, Ge 2p, N 1s and Zn 2p) from its own site in the perfect crystal, or for one of the defect's own atoms from its reference", "rows": ["Ge1 1.571 -0.012 -0.015 +2.03 -0.62", "Zn2 -1.570 0.013 0.015 +1.08 +0.58", "N3 0.126 -0.949 -0.644 -1.99 +0.54", "N4 1.575 1.776 -0.606 -2.15 +0.95", "N5 3.133 -0.887 -0.606 -2.16 +0.88", "N6 1.577 -0.003 1.876 -2.15 +0.93", "N7 -3.186 -0.960 -0.643 -2.25 -0.49", "N8 -1.534 1.906 -0.642 -2.25 -0.45", "N9 -1.532 -0.002 2.034 -2.26 -0.37", "Al10 -3.087 -0.897 2.489 +2.41 -0.22", "Al11 -1.537 1.790 2.493 +2.41 -0.20", "Al12 -4.638 -0.010 -0.017 +2.41 -0.24", "Al13 -3.094 -0.903 -2.496 +2.41 -0.25", "Al14 -3.083 2.695 -0.013 +2.41 -0.26", "Al15 -0.006 -0.911 2.504 +2.41 -0.04", "Al16 -1.538 1.799 -2.495 +2.41 -0.22", "Al17 -3.097 -2.690 -0.014 +2.41 -0.27"]}, "references": {"Ge_Al(+1)": "One Ge lies on a 4-fold site of Al, with 4 N at 1.87 to 1.88 Å.", "Zn_Al(-1)": "One Zn lies on a 4-fold site of Al, with 4 N at 2.02 to 2.03 Å."}, "primitive_cell_Å": ["3.1071 0.0000 0.0000", "-1.5536 2.6908 0.0000", "0.0000 0.0000 4.9789"], "supercell_matrix": [[-4, 0, 0], [1, -2, 2], [2, 5, 0]], "nearest_image_Å": 12.4}, "run_times": ["r²SCAN relaxation in VASP, with core levels and a triplet's single point, 3 runs (160 atoms): 300 to 509 s each on 16 vCPUs (AMD EPYC, Intel Xeon).", "r²SCAN relaxation of the perfect cell in VASP, with core levels (160 atoms): 212 s on 16 vCPUs (AMD EPYC).", "r²SCAN single point in VASP, and its Bader charges in critic2, 4 runs (160 atoms): 268 to 594 s each on 16 vCPUs (AMD EPYC, Intel Xeon).", "r²SCAN single points without a core hole and with each, in VASP, from a semilocal warm-up, 4 runs (160 atoms): 349 to 730 s each on 16 vCPUs (AMD EPYC, Intel Xeon).", "HSE06 single point without a core hole, in VASP, from a semilocal warm-up, 4 runs (160 atoms): 474 to 840 s each on 16 vCPUs (AMD EPYC).", "HSE06 single point with a core hole, in VASP, from a semilocal warm-up, 6 runs (160 atoms): 332 to 912 s each on 16 vCPUs (AMD EPYC, Intel Xeon).", "PBEsol single points without a core hole and with each, in VASP, from a semilocal warm-up, 4 runs (160 atoms): 110 to 417 s each on 16 vCPUs (AMD EPYC).", "PBEsol single point without a core hole, in VASP, from a semilocal warm-up (160 atoms): 184 s on 16 vCPUs (AMD EPYC)."]}